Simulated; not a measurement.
{"formula": "Ag7PS6", "space_group": "P2_13", "property": "point defect", "of": {"defect": "interstitial Li"}, "method": {"name": "r²SCAN supercell at one k-point, searched from several starting structures in PBEsol, corrected for its size, and set against HSE06's band edges", "program": "VASP 6.6.1, with our DFT code for the band edges and the permittivity, and pydefect 0.10.1 for the correction"}, "notes": ["Charges from +1 to −1 were calculated, in a supercell of 56 atoms whose images lie 10.4 Å apart. There, at one mean-value k-point, away from Γ, VASP relaxed seven defect structures with PBEsol, and then, with r²SCAN, the best at each charge that the defect held. A relaxation stops, often at its first step in the second functional, once it is predicted to gain under 4 meV more in the first or 8 meV in the second, and that gain is counted. One that runs out of steps may have up to 50 meV left. The size correction (after Kumagai and Oba) uses a static permittivity of 15.8.", "Only its likeliest places were calculated, so a lower one may have been missed. Only the nearest neighbours are listed, so longer bonds may be left out.", "The remaining notes are on the crystal's structure and ground state.", "r²SCAN puts Cu's and Ag's filled d levels too high, so such a compound's gap is typically 0.6 to 1.1 eV too narrow, and can close."], "caution": "Some of these results are doubtful; see the notes after them.", "values": {"stable_charges": null, "transition_levels": null, "formation_energy_with_fermi_level_at_valence_band_top_eV": null, "formation_energy_with_fermi_level_in_mid_gap_eV": null}, "structure": {"cell": {"a": 10.433}, "sites": [["Ag", "4a", 0.0983, 0.0983, 0.0983], ["Ag", "12b", 0.016, 0.3499, 0.3226], ["Ag", "12b", 0.0265, 0.762, 0.7608], ["P", "4a", 0.4982, 0.4982, 0.4982], ["S", "4a", 0.2317, 0.2317, 0.2317], ["S", "4a", 0.6132, 0.6132, 0.6132], ["S", "4a", 0.9655, 0.9655, 0.9655], ["S", "12b", 0.1065, 0.6219, 0.1153]], "relaxed_in": "r²SCAN", "starting_structure": "a calculated one from the Materials Project"}, "ground_state": {"method": "r²SCAN", "program": "our DFT code", "energy_above_hull_meV_per_atom": 0, "magnetic_order": "none"}, "notes_on_the_results": {"notes": ["The band edges are HSE06's, by our DFT code, 2.0 eV apart. Aligned by the mean electrostatic potential, HSE06's valence-band top lies 0.50 eV below r²SCAN's, and its conduction-band bottom 0.15 eV above r²SCAN's, whose gap is 1.32 eV with the supercell's settings. Unless it is said below, a deep level stays put while those edges move, so its depth changes by that edge's shift.", "The defect's levels aren't settled, since at a charge of 0 the whole cell rearranged. Started from the same rearrangement, the perfect supercell gains nothing that matters in PBEsol, so the rearrangement is the defect's own, and reaches too far for this cell.", "The study goes on without counting those runs of the defect, so none of the numbers below is settled. That leaves no calculated state at a charge of 0, though one there may be stable. It may lie far lower, so any formation energy below may be far too high, and any charge beyond those that were calculated is a guess. As the Fermi level rises through the gap, the defect's charge goes from +1 to −1. (+1/−1) isn't settled: at a charge of 0, a state that holds its electron may be missing. Whatever that state's energy, the charges +1 and −1 cross 1.90 eV above the valence-band top and 0.07 eV below the conduction-band bottom, so the donor level is at least that deep. The charge of −1 may not be stable at all, since the state at a charge of 0 may lie lower.", "At a charge of +1, it has 1 S at 2.28 Å, and 2 S atoms have moved 0.6 to 0.7 Å away from it. At a charge of −1, it has 5 S at 2.40 to 2.59 Å and 3 Ag at 2.65 Å, and one S atom has moved 1.3 Å towards it.", "Formation energy, not settled: 0.72 eV with the Fermi level in mid-gap (−0.26 eV at the valence-band top and 1.57 eV at the conduction-band bottom), under the conditions of growth that favour the defect most, with a chemical potential, counted from the element at 0 K, of −2.11 eV for Li, in equilibrium with elemental Ag, solid Ag₂S from the Materials Project and solid Li₂AgPS₄ (structure by analogy). Where the energy is below zero, the defect would form until it had moved the Fermi level.", "At a charge of 0 and −1 at least one starting structure didn't settle, or rearranged the whole cell, and is left out. At a charge of −1 the defect has more electrons than its kind usually holds. The extra electrons may be trapped on the host's atoms beside it, and no run shows whether they would be lower if trapped far away.", "These further numbers aren't settled. With a calculated band mass of 0.24 free-electron masses, a hydrogen-like model would bind the electron at a charge of 0 by roughly 0.013 eV."], "on_the_method": {"known_error": "This sort of defect wasn't checked systematically, but donors' levels deeper than 0.1 eV were 0.4 eV from measured ones on average, and anion vacancies' 0.6 eV; formation energies were 0.5 eV off for Schottky and Frenkel pairs, nearly all in halides, and a like calculation of neutral oxygen vacancies was 0.8 eV off."}}, "run_times": {"this_property": ["Our DFT code, r²SCAN single point (56 atoms, 3×3×3 k-mesh): 22 s on 16 vCPUs (AMD EPYC).", "Our DFT code, HSE06 single point with band energies (56 atoms, 4 k-points, bands at 2 k-points): 5.5 min on 32 vCPUs (AMD EPYC).", "Our DFT code, r²SCAN single point with band energies (56 atoms, 3×3×3 k-mesh, bands at 4 k-points): 27 s on 16 vCPUs (AMD EPYC).", "Our DFT code, r²SCAN DFPT Γ-point phonons, permittivity and Born charges with their ground state (56 atoms, 3×3×3 k-mesh, further k-points of its own for the field's response): 13 min on 16 vCPUs (AMD EPYC).", "Our DFT code, r²SCAN DFPT Γ-point phonons with their ground state (56 atoms, 5×5×5 k-mesh): 32 min on 16 vCPUs (AMD EPYC).", "pydefect, finite-size charge corrections, 7 runs: 2 to 3 s each on 4 vCPUs, summing to 15 s.", "Its runs, timed or not, include those on the perfect crystal, and any on an element, but not those behind its hull of competing phases."]}}